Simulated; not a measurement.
{"formula": "ZnS", "space_group": "P3m1", "property": "relaxed structure and formation energy", "method": {"name": "r²SCAN", "program": "dft", "known_error": "On compounds other than oxides and halides in our tests, it missed measured formation enthalpies by 0.06 eV per atom and volumes by 1.6% on average. Its competing phases and elements may have used any of our builds. Put on one zero, their energies agreed within 0.13 meV per atom in nine of ten, but about one magnetic run in fifty ended in another state."}, "notes": ["A learned potential took the relaxation's first steps, and DFT finished it. No distortion of lower symmetry was looked for, except any that an order of spins or orbitals brings, so the crystal may be unstable against one.", "The hull is built from a list of measured and predicted phases of these elements, in the same method. Most of those were relaxed by a learned potential and then loosely by DFT, which in a few left the potential's cell as it was.", "A label such as Zn1 counts that element's sites, in the structure's order.", "The formation energy is relative to hcp Zn and orthorhombic S₈.", "The gap in r²SCAN is typically 20 to 30% too narrow, by our tests."], "structure": {"cell": {"a": 3.81, "c": 80.954}, "sites": [["Zn", "1a", 0, 0, 0], ["Zn", "1a", 0, 0, 0.077], ["Zn", "1a", 0, 0, 0.1923], ["Zn", "1a", 0, 0, 0.3077], ["Zn", "1a", 0, 0, 0.423], ["Zn", "1a", 0, 0, 0.5383], ["Zn", "1a", 0, 0, 0.6153], ["Zn", "1a", 0, 0, 0.7692], ["Zn", "1a", 0, 0, 0.8462], ["Zn", "1b", "1/3", "2/3", 0.0385], ["Zn", "1b", "1/3", "2/3", 0.1539], ["Zn", "1b", "1/3", "2/3", 0.2692], ["Zn", "1b", "1/3", "2/3", 0.3462], ["Zn", "1b", "1/3", "2/3", 0.4615], ["Zn", "1b", "1/3", "2/3", 0.5768], ["Zn", "1b", "1/3", "2/3", 0.6923], ["Zn", "1b", "1/3", "2/3", 0.8077], ["Zn", "1b", "1/3", "2/3", 0.9231], ["Zn", "1c", "2/3", "1/3", 0.1154], ["Zn", "1c", "2/3", "1/3", 0.2307], ["Zn", "1c", "2/3", "1/3", 0.3846], ["Zn", "1c", "2/3", "1/3", 0.4999], ["Zn", "1c", "2/3", "1/3", 0.6538], ["Zn", "1c", "2/3", "1/3", 0.7308], ["Zn", "1c", "2/3", "1/3", 0.8846], ["Zn", "1c", "2/3", "1/3", 0.9616], ["S", "1a", 0, 0, 0.0482], ["S", "1a", 0, 0, 0.1635], ["S", "1a", 0, 0, 0.2788], ["S", "1a", 0, 0, 0.3942], ["S", "1a", 0, 0, 0.5095], ["S", "1a", 0, 0, 0.5865], ["S", "1a", 0, 0, 0.7404], ["S", "1a", 0, 0, 0.8173], ["S", "1a", 0, 0, 0.9712], ["S", "1b", "1/3", "2/3", 0.0096], ["S", "1b", "1/3", "2/3", 0.125], ["S", "1b", "1/3", "2/3", 0.2403], ["S", "1b", "1/3", "2/3", 0.3173], ["S", "1b", "1/3", "2/3", 0.4327], ["S", "1b", "1/3", "2/3", 0.548], ["S", "1b", "1/3", "2/3", 0.6634], ["S", "1b", "1/3", "2/3", 0.7788], ["S", "1b", "1/3", "2/3", 0.8942], ["S", "1c", "2/3", "1/3", 0.0866], ["S", "1c", "2/3", "1/3", 0.2019], ["S", "1c", "2/3", "1/3", 0.3558], ["S", "1c", "2/3", "1/3", 0.4711], ["S", "1c", "2/3", "1/3", 0.625], ["S", "1c", "2/3", "1/3", 0.7019], ["S", "1c", "2/3", "1/3", 0.8558], ["S", "1c", "2/3", "1/3", 0.9328]], "relaxed_in": "r²SCAN", "before_relaxation": {"source": "a calculated one from the Materials Project", "space_group": "P3m1", "cell": {"a": 3.81, "c": 80.953}, "sites": [["Zn", "1a", 0, 0, 0], ["Zn", "1a", 0, 0, 0.077], ["Zn", "1a", 0, 0, 0.1924], ["Zn", "1a", 0, 0, 0.3077], ["Zn", "1a", 0, 0, 0.4232], ["Zn", "1a", 0, 0, 0.5384], ["Zn", "1a", 0, 0, 0.6155], ["Zn", "1a", 0, 0, 0.7693], ["Zn", "1a", 0, 0, 0.8463], ["Zn", "1b", "1/3", "2/3", 0.0385], ["Zn", "1b", "1/3", "2/3", 0.154], ["Zn", "1b", "1/3", "2/3", 0.2692], ["Zn", "1b", "1/3", "2/3", 0.3462], ["Zn", "1b", "1/3", "2/3", 0.4616], ["Zn", "1b", "1/3", "2/3", 0.577], ["Zn", "1b", "1/3", "2/3", 0.6924], ["Zn", "1b", "1/3", "2/3", 0.8077], ["Zn", "1b", "1/3", "2/3", 0.9232], ["Zn", "1c", "2/3", "1/3", 0.1155], ["Zn", "1c", "2/3", "1/3", 0.2308], ["Zn", "1c", "2/3", "1/3", 0.3847], ["Zn", "1c", "2/3", "1/3", 0.5], ["Zn", "1c", "2/3", "1/3", 0.6539], ["Zn", "1c", "2/3", "1/3", 0.7309], ["Zn", "1c", "2/3", "1/3", 0.8847], ["Zn", "1c", "2/3", "1/3", 0.9616], ["S", "1a", 0, 0, 0.0482], ["S", "1a", 0, 0, 0.1636], ["S", "1a", 0, 0, 0.2788], ["S", "1a", 0, 0, 0.3944], ["S", "1a", 0, 0, 0.5096], ["S", "1a", 0, 0, 0.5867], ["S", "1a", 0, 0, 0.7405], ["S", "1a", 0, 0, 0.8174], ["S", "1a", 0, 0, 0.9712], ["S", "1b", "1/3", "2/3", 0.0096], ["S", "1b", "1/3", "2/3", 0.1251], ["S", "1b", "1/3", "2/3", 0.2404], ["S", "1b", "1/3", "2/3", 0.3174], ["S", "1b", "1/3", "2/3", 0.4328], ["S", "1b", "1/3", "2/3", 0.5481], ["S", "1b", "1/3", "2/3", 0.6635], ["S", "1b", "1/3", "2/3", 0.7789], ["S", "1b", "1/3", "2/3", 0.8943], ["S", "1c", "2/3", "1/3", 0.0866], ["S", "1c", "2/3", "1/3", 0.202], ["S", "1c", "2/3", "1/3", 0.3559], ["S", "1c", "2/3", "1/3", 0.4712], ["S", "1c", "2/3", "1/3", 0.6251], ["S", "1c", "2/3", "1/3", 0.7021], ["S", "1c", "2/3", "1/3", 0.8559], ["S", "1c", "2/3", "1/3", 0.9328]]}}, "values": {"formation_energy_eV_per_atom": -0.981, "energy_above_hull_meV_per_atom": 0, "cohesive_energy_eV_per_atom": 3.19, "band_gap_eV": 2.72, "gap_is_direct": true, "least_direct_gap_eV": 2.72, "density_g_per_cm3": 4.13, "volume_Å3_per_atom": 19.57, "magnetic_order": "none", "dimensions_of_bonding": 3, "is_polar": true, "nearest_neighbours_Å": {"Zn–S": 2.33}, "neighbours": {"Zn1, Zn2, Zn3, Zn4, Zn5, Zn6, Zn7, Zn8, Zn9, Zn10, Zn11, Zn12, Zn13, Zn14, Zn15, Zn16, Zn17, Zn18, Zn19, Zn20, Zn21, Zn22, Zn23, Zn24, Zn25 and Zn26": "4 S at 2.33 to 2.34 Å [ZnS₄ tetrahedron]", "S1, S2, S3, S4, S5, S6, S7, S8, S9, S10, S11, S12, S13, S14, S15, S16, S17, S18, S19, S20, S21, S22, S23, S24, S25 and S26": "4 Zn at 2.33 to 2.34 Å"}, "shortest_distances_of_other_pairs_Å": {"Zn–Zn": 3.81}, "lowest_mixture_of_other_formulas": [{"formula": "ZnS2", "space_group": "Pa-3", "share_of_atoms": 0.75, "formation_energy_eV_per_atom": -0.51, "structure_is_from": "the Materials Project"}, {"formula": "Zn", "share_of_atoms": 0.25}], "energy_above_that_mixture_meV_per_atom": -599}, "measured": ["Measured on ZnS (phase not stated): band gap 3.6 eV (bulk).", "Measured on ZnS (β, zincblende, F-43m): band gap 3.84 eV.", "Measured on ZnS (sphalerite, F-43m): band gap 3.6 eV.", "Measured on ZnS (sphalerite, F-43m): band gap 3.54 eV (298 K).", "Measured on ZnS (sphalerite, F-43m): band gap 3.6 eV (at Γ).", "Measured on ZnS (zincblende, F-43m): band gap 3.54 eV (300 K, direct).", "Measured on ZnS (phase not stated): cohesive energy 3.18 eV per atom (bulk 3D crystal).", "Measured on ZnS (phase not stated): cohesive energy 3.18 eV per atom (heats of formation).", "Measured on ZnS (phase not stated): cohesive energy 602 kJ/mol (heats of formation).", "Measured on ZnS (wurtzite, P63mc): density 4.088 g/cm³.", "Measured on ZnS (phase not stated): density 4.1 g/cm³.", "Measured on ZnS (phase not stated): density 4.079 g/cm³ (300 K).", "Measured on ZnS (phase not stated): formation enthalpy -1.065 eV/atom (298 K).", "Measured on ZnS (F-43m): formation enthalpy -206.1 kJ/mol.", "Measured on ZnS (phase not stated): formation enthalpy -205.6 kJ/mol (298 K).", "Measured on ZnS (4-layer polytype, P63mc): volume 19.81 Å³/atom (diffraction).", "Measured on ZnS (8-layer polytype, P63mc): volume 19.71 Å³/atom (diffraction).", "Measured on ZnS (10-layer polytype, P63mc): volume 19.76 Å³/atom (diffraction)."], "notes_on_the_results": {"notes": ["Through its 4 S, each Zn shares corners with 12 Zn (Zn–S–Zn 109 to 110°).", "Another structure of this formula, a measured one (COD 9000107) in space group F-43m, lies 1 meV per atom below the crystal, which counts as a tie, and has nearly the same volume.", "No moments survive from a start with parallel spins.", "The band gap is direct, at Γ."]}, "run_times": {"relaxation_and_ground_state": ["The learned potential PET-MAD, first guess at the structure, which DFT may not use (52 atoms): 15 s on 4 vCPUs (AMD EPYC).", "r²SCAN single point, 2 runs (52 atoms): 45 s (100 k-points) and 51 s (36 k-points, spin-polarised) on 16 vCPUs (Intel Xeon).", "r²SCAN relaxation (52 atoms, 36 k-points, 4 steps): 39 s on 16 vCPUs (Intel Xeon).", "r²SCAN single point with band energies, 2 runs (52 atoms, 36 k-points): 14 s (bands at 8 k-points) and 69 s (bands at 28 k-points) on 16 vCPUs.", "Together these used 59 vCPU-minutes."]}}